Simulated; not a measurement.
{"material": "Ta(110) on CoSi₂(111) (fluorite structure)", "family": "metal films on ceramics with which they would react", "design": {"metal": "Ta(110)", "substrate": "CoSi2(111)"}, "interface": "Ta(110) on CoSi₂(111) (fluorite structure)", "metal_structure": "bcc", "model": "A clean film on a clean face, at 0 K. It is strained to a common cell with at least six of its atoms to a layer, and never to a smaller one or a multiple of that, even where the two lattices match, so it usually meets the face at many different sites. The work of adhesion is the work to part them, or twice the metal's surface energy if that is less. The contact angle follows from it by the Young–Dupré equation.", "method": "r²SCAN+rVV10 with PAW at 450 eV, in the DFT code. The learned potential PET-MAD searched for the face's reconstruction and the film's placing, and DFT relaxed the lowest that it found, with the ceramic's lower half held and the film's outer layers rigid. There is no dipole correction. Each material's crystal and surface energy, and an insulator's band edges, were calculated once beforehand, and aren't among this design's timed runs.", "check_against_measurements": {"summary": "This method failed its check. On 45 pairs that would react, changes in the work of adhesion were 1.3 J/m² from those of liquid drops, mostly read at second hand, where 0.45 was allowed and predicting none gives 0.94. Under half of the large changes had the right sign. The drops' works were divided by 0.78, for temperature. A real drop lies on the products of its reaction, while this film lies on the unreacted crystal. The angle was not scored, and the height and any barrier are unchecked.", "properties": {}}, "work_of_adhesion_J_per_m2": 4.43, "work_to_part_J_per_m2": 4.43, "work_to_part_before_sides_relax_J_per_m2": 4.88, "work_to_part_by_PET_MAD_J_per_m2": 3.64, "given_back_as_sides_relax_J_per_m2": {"film": 0.12, "ceramic": 0.33}, "contact_angle_degrees": 57, "metal_surface_energy_J_per_m2": 2.86, "ceramic_surface_energy_mean_of_both_faces_J_per_m2": 1.98, "first_layer_above_highest_ceramic_atom_angstrom": 2.01, "first_layer_to_nearest_ceramic_atom": {"Ta–Si": {"least_angstrom": 2.45, "mean_angstrom": 2.56, "film_atoms": 8, "film_atoms_near_the_least": 8, "near_means_within_angstrom": 0.35}, "Ta–Co": {"least_angstrom": 2.77, "mean_angstrom": 2.95, "film_atoms": 8, "film_atoms_near_the_least": 6, "near_means_within_angstrom": 0.35}}, "in_the_top_angstrom_of_a_cell_of_the_bare_face": "1 Si and 1 Co", "area_angstrom2": 61.0, "film_principal_strains": [0.0067, -0.0137], "angle_as_laid_between_film_shortest_in_plane_bond_and_face_shortest_repeat_degrees": 25.3, "k_mesh": [4, 3, 1], "crystals": ["CoSi₂ is indexed in Fm-3m, with a = 5.308 Å, as DFT relaxed it. It started from the Crystallography Open Database's entry 1008148, which PET-MAD relaxed first."], "structure_relaxed_by_PET_MAD": {"cell_angstrom": [[5.63, 3.25, 0.0], [-1.877, 9.751, 0.0], [0.0, 0.0, 27.578]], "elements": ["Si", "Si", "Si", "Si", "Si", "Co", "Co", "Co", "Co", "Co", "Si", "Si", "Si", "Si", "Si", "Si", "Si", "Si", "Si", "Si", "Co", "Co", "Co", "Co", "Co", "Si", "Si", "Si", "Si", "Si", "Si", "Si", "Si", "Si", "Si", "Co", "Co", "Co", "Co", "Co", "Si", "Si", "Si", "Si", "Si", "Ta", "Ta", "Ta", "Ta", "Ta", "Ta", "Ta", "Ta", "Ta", "Ta", "Ta", "Ta", "Ta", "Ta", "Ta", "Ta", "Ta", "Ta", "Ta", "Ta", "Ta", "Ta", "Ta", "Ta", "Ta", "Ta", "Ta", "Ta", "Ta", "Ta", "Ta", "Ta"], "positions_angstrom": [[3.758, 8.673, 5.5], [0.005, 8.673, 5.5], [3.758, 2.173, 5.5], [0.005, 2.173, 5.5], [1.881, 5.423, 5.5], [1.884, 7.591, 6.154], [3.76, 10.841, 6.154], [1.884, 1.09, 6.154], [3.76, 4.341, 6.154], [0.007, 4.341, 6.154], [0.008, 6.508, 6.939], [1.884, 9.758, 6.939], [0.008, 0.007, 6.939], [1.884, 3.257, 6.939], [3.761, 6.508, 6.939], [1.877, 7.584, 8.44], [3.753, 10.834, 8.44], [1.877, 1.084, 8.44], [3.753, 4.334, 8.44], [0.0, 4.334, 8.44], [-0.0, 6.501, 9.237], [1.877, 9.751, 9.237], [0.0, 0.0, 9.237], [1.877, 3.25, 9.237], [3.753, 6.501, 9.237], [3.755, 8.677, 10.022], [-0.006, 8.658, 10.037], [3.76, 2.172, 9.787], [-0.011, 2.167, 10.037], [1.885, 5.415, 10.022], [0.019, 6.516, 11.531], [1.833, 9.648, 11.497], [3.796, 13.023, 11.505], [1.769, 3.262, 11.498], [3.779, 6.505, 11.531], [3.751, 8.753, 12.398], [-0.027, 8.63, 12.521], [1.798, 11.869, 11.946], [-0.043, 2.158, 12.519], [1.951, 5.37, 12.399], [1.968, 7.519, 12.962], [3.524, 10.968, 12.862], [0.134, 10.912, 12.99], [3.757, 4.066, 12.863], [-0.01, 4.442, 12.961], [6.314, 3.647, 14.979], [6.676, 6.461, 14.954], [6.862, 9.326, 15.011], [7.055, 12.303, 14.952], [9.294, 5.369, 14.926], [9.436, 8.235, 15.138], [4.0, 7.785, 15.011], [4.344, 10.558, 15.138], [4.982, 2.878, 17.363], [5.242, 5.734, 17.374], [5.44, 8.57, 17.364], [5.708, 11.427, 17.374], [7.795, 4.501, 17.304], [8.005, 7.332, 17.355], [8.262, 10.18, 17.364], [8.474, 13.02, 17.354], [6.381, 3.692, 19.748], [6.616, 6.536, 19.748], [6.85, 9.38, 19.748], [7.085, 12.224, 19.748], [9.196, 5.317, 19.748], [9.43, 8.161, 19.748], [4.035, 7.755, 19.748], [4.27, 10.599, 19.748], [4.974, 2.879, 22.078], [5.208, 5.723, 22.078], [5.443, 8.567, 22.078], [5.677, 11.411, 22.078], [7.788, 4.504, 22.078], [8.023, 7.348, 22.078], [8.258, 10.192, 22.078], [8.492, 13.036, 22.078]]}, "structure_relaxed_by_DFT": {"cell_angstrom": [[5.63, 3.25, 0.0], [-1.877, 9.751, 0.0], [0.0, 0.0, 27.578]], "elements": ["Si", "Si", "Si", "Si", "Si", "Co", "Co", "Co", "Co", "Co", "Si", "Si", "Si", "Si", "Si", "Si", "Si", "Si", "Si", "Si", "Co", "Co", "Co", "Co", "Co", "Si", "Si", "Si", "Si", "Si", "Si", "Si", "Si", "Si", "Si", "Co", "Co", "Co", "Co", "Co", "Si", "Si", "Si", "Si", "Si", "Ta", "Ta", "Ta", "Ta", "Ta", "Ta", "Ta", "Ta", "Ta", "Ta", "Ta", "Ta", "Ta", "Ta", "Ta", "Ta", "Ta", "Ta", "Ta", "Ta", "Ta", "Ta", "Ta", "Ta", "Ta", "Ta", "Ta", "Ta", "Ta", "Ta", "Ta", "Ta"], "positions_angstrom": [[3.758, 8.673, 5.5], [0.005, 8.673, 5.5], [3.758, 2.173, 5.5], [0.005, 2.173, 5.5], [1.881, 5.423, 5.5], [1.884, 7.591, 6.154], [3.76, 10.841, 6.154], [1.884, 1.09, 6.154], [3.76, 4.341, 6.154], [0.007, 4.341, 6.154], [0.008, 6.508, 6.939], [1.884, 9.758, 6.939], [0.008, 0.007, 6.939], [1.884, 3.257, 6.939], [3.761, 6.508, 6.939], [1.877, 7.584, 8.44], [3.753, 10.834, 8.44], [1.877, 1.084, 8.44], [3.753, 4.334, 8.44], [0.0, 4.334, 8.44], [0.0, 6.501, 9.237], [1.877, 9.751, 9.237], [0.0, 0.0, 9.237], [1.877, 3.25, 9.237], [3.753, 6.501, 9.237], [3.756, 8.674, 10.025], [-0.011, 8.653, 10.04], [3.767, 2.176, 9.766], [-0.017, 2.165, 10.041], [1.883, 5.416, 10.026], [0.013, 6.518, 11.52], [1.824, 9.644, 11.494], [3.798, 13.026, 11.495], [1.76, 3.257, 11.494], [3.775, 6.501, 11.52], [3.753, 8.748, 12.412], [-0.024, 8.62, 12.553], [1.785, 11.863, 11.934], [-0.052, 2.17, 12.553], [1.949, 5.376, 12.414], [1.97, 7.524, 12.955], [3.529, 10.976, 12.833], [0.133, 10.911, 12.992], [3.765, 4.067, 12.833], [-0.004, 4.446, 12.955], [6.289, 3.636, 14.955], [6.654, 6.459, 14.961], [6.822, 9.33, 14.984], [7.041, 12.288, 14.96], [9.284, 5.362, 14.914], [9.394, 8.218, 15.117], [3.981, 7.75, 14.981], [4.307, 10.533, 15.119], [4.963, 2.87, 17.336], [5.217, 5.715, 17.35], [5.424, 8.553, 17.345], [5.678, 11.418, 17.351], [7.777, 4.496, 17.302], [7.994, 7.331, 17.345], [8.239, 10.178, 17.344], [8.464, 13.015, 17.345], [6.374, 3.681, 19.64], [6.609, 6.525, 19.64], [6.843, 9.369, 19.64], [7.078, 12.213, 19.64], [9.189, 5.306, 19.64], [9.423, 8.15, 19.64], [4.028, 7.744, 19.64], [4.263, 10.588, 19.64], [4.967, 2.868, 21.97], [5.201, 5.713, 21.97], [5.436, 8.557, 21.97], [5.67, 11.401, 21.97], [7.781, 4.494, 21.97], [8.016, 7.338, 21.97], [8.251, 10.182, 21.97], [8.485, 13.026, 21.97]]}, "notes_on_the_results": {"warnings": ["The ceramic itself would cleave for less than the work of adhesion, at 3.95 J/m².", "By PET-MAD's energies of known phases, these two would react, by 0.40 eV an atom. This is their contact before any new phase has grown."]}, "run_times": ["search of a film's placings with PET-MAD (77 atoms): 41 s on 16 vCPUs (Intel Xeon).", "r²SCAN+rVV10 relaxation of a slab, 5 runs (32 to 77 atoms): 35 to 132 s each on 16 vCPUs (AMD EPYC, Intel Xeon)."]}